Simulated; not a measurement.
{"formula": "CoAlPaO6", "space_group": "P312", "property": "effective masses", "method": {"name": "r²SCAN+U without spin–orbit coupling or phonons, as the bare bands' conductivity masses, averaged over each edge's carriers at 300 K", "program": "The DFT code and BoltzTraP2 26.3.1"}, "notes": ["A carrier's mass is the harmonic mean over directions.", "The distance to the next band is the least at one k-point, among the states within 0.1 eV of the edge.", "The masses are averaged over magnetic domains.", "The moments are held in their order, which a real crystal may have lost at 300 K. Another order, even of nearly the same energy, can halve or double a heavy mass.", "Values are capped at 50 mₑ. A heavier mass is only rough, and the interpolation's noise can make it far too light.", "These masses can depend strongly on the U, and with the same U two codes differed by a quarter in one of our tests. Real carriers in such a crystal may hop as small polarons, which are left out.", "In reality an actinide's 5f bands are much changed by spin–orbit coupling and by correlation, which are left out, so the figures for any edge that is made of them are only a rough guide.", "The remaining notes are on the crystal's structure and ground state.", "Few compounds of Pa have been made, so a missing competing phase is likelier than usual.", "In our tests on oxides, the gap in r²SCAN with a U missed measured ones by 0.5 eV on average, and was about as often too wide as too narrow.", "r²SCAN+U can choose the wrong magnetic order, or give one to a crystal that really has none."], "caution": "Some of these results are doubtful; see the notes after them.", "structure": {"cell": {"a": 4.873, "c": 4.733}, "sites": [["Co", "1a", 0, 0, 0], ["Al", "1c", "1/3", "2/3", 0], ["Pa", "1f", "2/3", "1/3", 0.5], ["O", "6l", 0.0228, 0.3305, 0.7815]], "relaxed_in": "r²SCAN+U (U = 2.3 eV on Co)", "starting_structure": "a calculated one from the Alexandria database"}, "values": {"electron_mass_mₑ": 14, "electron_masses_by_direction_mₑ": {"in the ab plane": 9.9, "along c": "over 50"}, "electron_density_of_states_mass_mₑ": 14, "effective_density_of_conduction_states_at_300_K_per_cm3": 1.3e+21, "distance_to_the_next_conduction_band_of_its_spin_eV": 0.15, "hole_mass_mₑ": 4.0, "hole_masses_by_direction_mₑ": {"in the ab plane": 5.9, "along c": 2.5}, "hole_density_of_states_mass_mₑ": 6.0, "effective_density_of_valence_states_at_300_K_per_cm3": 3.7e+20, "distance_to_the_next_valence_band_of_its_spin_eV": 0.04}, "ground_state": {"method": "r²SCAN+U", "program": "dft", "energy_above_hull_meV_per_atom": 61, "magnetic_order": "antiferromagnetic"}, "notes_on_the_results": {"notes": ["Electrons: 9.90 mₑ in the ab plane and 56 along c, with a harmonic mean of 13.6. Their density-of-states mass, with all bands and valleys, is 13.8 mₑ. At the edge's own wavevector, the next band of its spin lies 0.39 eV higher. Among the states within 0.1 eV of the edge, that vertical distance falls to about 0.15 eV.", "The gap of these bands, 1.66 eV, is well under HSE06's, 2.82, but HSE06 can overstate the gaps of such compounds, so either may be the nearer.", "The magnetic cell is twice as large as the crystal's primitive cell. That folds the bands, so the next band can be the same one, brought from another wavevector."], "on_the_method": {"known_error": "We have no test on magnets or on bands as narrow as its electrons' and holes', whose masses depend strongly on the functional and the U, and whose real carriers often hop as small polarons."}}, "run_times": {"this_property": ["r²SCAN+U single point with band energies, 6 runs (18 atoms, 256 k-points, spin-polarised): from 23 s (bands at 60 k-points) to 2.8 min (bands at 320 k-points) on 16 vCPUs, summing to 8.6 min.", "BoltzTraP2, band interpolation and Boltzmann transport (18 atoms, 14 bands, 401 irreducible k-points): 9 s on 4 vCPUs (AMD EPYC).", "Together these used 2.3 vCPU-hours."]}}